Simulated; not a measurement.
{"formula": "CaCO3·6H2O", "space_group": "C2/c", "property": "spin–orbit splittings at the band edges", "method": {"name": "r²SCAN with spin–orbit coupling", "program": "dft", "known_error": "In our tests on 11 semiconductors with no atom heavier than tellurium, r²SCAN's split-off energies were typically 5% under the measured ones (in Carrier and Wei, arXiv:cond-mat/0403409), while its gaps are usually too narrow, and its spin splittings have had only one test against measurement (Sakano et al., arXiv:1205.3005)."}, "notes": ["The bands, and so the gap, were made self-consistent with spin–orbit coupling, with no atom moved.", "The crystal has an inversion, which with time reversal keeps every level twofold, so no band's spins are split.", "Coordinates of k are in the reciprocal axes of the conventional cell.", "The remaining notes are on the crystal's structure and ground state.", "In a crystal of molecules, the gap in r²SCAN+rVV10 was typically 35 to 45% narrower than by G₀W₀ in our tests."], "values": {"r²SCAN_gap_without_the_coupling_eV": 5.72, "r²SCAN_gap_with_the_coupling_eV": 5.72, "valence_top_at": "zone-boundary point k = (0, 1, 0)", "conduction_bottom_at": "Γ", "valence_spin_splitting_meV": 0, "valence_spin_splitting_coefficient_α_eV_Å": 0, "conduction_spin_splitting_meV": 0, "conduction_spin_splitting_coefficient_α_eV_Å": 0}, "structure": {"cell": {"a": 8.599, "b": 8.222, "c": 10.83, "beta": 110.64}, "sites": [["Ca", "4e", 0, 0.1496, 0.25], ["H", "8f", 0.0779, 0.1902, 0.0012], ["H", "8f", 0.1257, 0.3974, 0.6497], ["H", "8f", 0.1289, 0.4941, 0.334], ["H", "8f", 0.1567, 0.3394, 0.0945], ["H", "8f", 0.1857, 0.4075, 0.5266], ["H", "8f", 0.2149, 0.1155, 0.6419], ["C", "4e", 0, 0.8064, 0.25], ["O", "4e", 0, 0.6503, 0.25], ["O", "8f", 0.0242, 0.1135, 0.6561], ["O", "8f", 0.1242, 0.2252, 0.0939], ["O", "8f", 0.1729, 0.3852, 0.3636], ["O", "8f", 0.2097, 0.4444, 0.618]], "relaxed_in": "r²SCAN+rVV10", "starting_structure": "a measured one from the Crystallography Open Database"}, "ground_state": {"method": "r²SCAN+rVV10", "program": "dft", "energy_above_hull_meV_per_atom": 0, "magnetic_order": "none"}, "notes_on_the_results": {"notes": ["Without the coupling, neither edge is a threefold level that lies clear of the other bands, so no split-off energy is given.", "The remaining notes are on the crystal's structure and ground state.", "Its volume ends 5% smaller than in the measured structure from which it began. The calculation leaves out thermal and zero-point expansion."]}, "run_times": {"this_property": ["r²SCAN single point, 2 runs (46 atoms): 8 s (30 k-points) and 1.9 min (120 k-points) on 4 vCPUs.", "r²SCAN single point with band energies, 2 runs (46 atoms, 30 k-points): 16 s (bands at 10 k-points) and 34 s (bands at 72 k-points) on 4 vCPUs.", "r²SCAN+SOC single point with band energies (46 atoms, 30 k-points, with a search for the band edges over many further k-points): 20 s on 16 vCPUs (AMD EPYC).", "Together these used 17 vCPU-minutes."]}}